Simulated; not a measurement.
{"formula": "BeSiAsP", "space_group": "Cc", "property": "lattice thermal conductivity", "of": {"temperature_K": 600}, "method": {"name": "the phonons' Boltzmann equation with three-phonon, four-phonon and isotope scattering, and wave-like tunnelling between branches, on forces from r²SCAN", "program": "The DFT code, phono3py 4.13 and FourPhonon 1.3, with our own scripts for the force constants", "known_error": "In our test of r²SCAN near 300 K on 44 crystals that are bonded in three dimensions, it lay typically 13% above single crystals' measured values and 50% above polycrystals', and one in ten was off by a factor of 2."}, "notes": ["As and P are ordered here on sites with like surroundings, over which a real sample may mix them at random. The conductivity is the ordered model's. Scattering by disorder is left out, so the disordered alloy's may be several times lower, above all where it mixes unlike masses.", "The conductivity is a mean over directions, for the perfect lattice as it is at 0 K, whether or not that survives to this temperature.", "The force constants were fitted to the forces in 178 randomly displaced supercells, with Born charges found by perturbation theory with r²SCAN.", "The strongest bonds set the cubic forces' share, which says little of a loosely held atom.", "The carriers' medians are weighted by the heat that each mode carries, and that of the free path needn't be the product of the other two. These medians follow whichever modes still carry the heat, so more scattering can raise them.", "Branches are counted from the lowest at each wavevector.", "The phonons' mesh has 1,458 wavevectors, and a listed mode's share of the heat is that of all its equivalent wavevectors together. The modes nearest Γ also stand for the longer waves that the mesh misses, so their shares, and those of the lowest frequencies, depend on the mesh.", "The grains' walls are taken to scatter every phonon. The values by axis within one grain have the bulk crystal's tunnelling.", "Wavevectors q are in the reciprocal axes of the conventional cell. After ≡ comes the shortest equivalent one.", "The remaining notes are on the crystal's structure and ground state.", "The gap in r²SCAN is typically 20 to 30% too narrow, by our tests."], "values": {"conductivity_W_per_m_K": 31, "conductivity_by_axis_W_per_m_K": {"a": 30, "b": 30, "c": 32}, "isotopically_pure_conductivity_W_per_m_K": 31, "conductivity_in_100_nm_grains_W_per_m_K": 12, "conductivity_by_axis_within_one_100_nm_grain_W_per_m_K": {"a": 12, "b": 12, "c": 13}, "frequency_below_which_heat_is_carried_in_100_nm_grains_cm-1": {"50%": 108, "90%": 203}, "percent_of_heat_by_the_lowest_three_branches_in_100_nm_grains": 70, "lattice_thermal_diffusivity_mm2_per_s": 14, "isochoric_heat_capacity_MJ_per_m3_K": 2.18, "heat_carriers": {"median_free_path_nm": 220, "median_speed_km_per_s": 3.8, "median_lifetime_ps": 52, "percent_of_heat_capacity_that_carries_half_the_heat": 1.1}, "frequency_below_which_heat_is_carried_cm-1": {"50%": 80, "90%": 150}, "percent_of_heat_by_frequency_cm-1": {"0 to 20": 3, "20 to 40": 12, "40 to 60": 16, "60 to 80": 18, "80 to 100": 20, "100 to 120": 12, "120 to 140": 6, "140 to 160": 4, "160 to 180": 2, "180 to 200": 2, "over 200": 5}, "percent_of_heat_by_branch": {"1": 39, "2": 28, "3": 19, "4": 2, "5": 2, "6": 2, "7 to 24": 7}, "modes_that_carry_the_most_heat": [{"branch": 1, "at": "q = (0, 1/9, 0)", "equivalent_wavevectors": 2, "frequency_cm-1": 19, "speed_km_per_s": 3.9, "lifetime_ps": 1000, "percent_of_heat": 3.0}, {"branch": 3, "at": "q = (0, 0, 1/9)", "equivalent_wavevectors": 2, "frequency_cm-1": 49, "speed_km_per_s": 6.8, "lifetime_ps": 120, "percent_of_heat": 1.4}, {"branch": 1, "at": "q = (1/9, 1/9, 0)", "equivalent_wavevectors": 4, "frequency_cm-1": 33, "speed_km_per_s": 4.6, "lifetime_ps": 150, "percent_of_heat": 1.2}, {"branch": 3, "at": "q = (1/9, 1/9, 0)", "equivalent_wavevectors": 4, "frequency_cm-1": 57, "speed_km_per_s": 7.0, "lifetime_ps": 60, "percent_of_heat": 1.2}, {"branch": 3, "at": "q = (1/9, 1/9, −1/9)", "equivalent_wavevectors": 4, "frequency_cm-1": 58, "speed_km_per_s": 7.1, "lifetime_ps": 57, "percent_of_heat": 1.2}, {"branch": 1, "at": "q = (1/9, 1/9, −1/9)", "equivalent_wavevectors": 4, "frequency_cm-1": 34, "speed_km_per_s": 4.5, "lifetime_ps": 140, "percent_of_heat": 1.1}, {"branch": 3, "at": "q = (1/9, 0, −1/9)", "equivalent_wavevectors": 2, "frequency_cm-1": 48, "speed_km_per_s": 7.7, "lifetime_ps": 72, "percent_of_heat": 1.1}, {"branch": 1, "at": "q = (1/9, 0, 0)", "equivalent_wavevectors": 2, "frequency_cm-1": 25, "speed_km_per_s": 4.0, "lifetime_ps": 240, "percent_of_heat": 1.0}], "heat_capacity_weighted_anharmonic_linewidth_percent_of_frequency": 0.73, "cubic_forces_at_classical_thermal_displacements_percent_of_harmonic": 20, "four_phonon_percent_of_heat_carrying_phonons_scattering": 11, "tunnelling_percent_of_conductivity": 0}, "structure": {"cell": {"a": 7.39, "b": 7.39, "c": 6.372, "beta": 125.22}, "sites": [["Be", "4a", 0, 0.133, 0], ["Si", "4a", 0.0134, 0.3807, 0.4999], ["As", "4a", 0.1241, 0.1164, 0.7501], ["P", "4a", 0.1392, 0.3685, 0.2499]], "relaxed_in": "r²SCAN", "starting_structure": "a calculated one from the Open Quantum Materials Database"}, "ground_state": {"method": "r²SCAN", "program": "dft", "energy_above_hull_meV_per_atom": 4, "magnetic_order": "none"}, "notes_on_the_results": {"notes": ["The conductivity would be 13% higher without four-phonon scattering, and unchanged in the relaxation-time approximation.", "Our own correction for the longest sound waves, which phono3py's mesh samples poorly, gives 9% of the conductivity.", "By the fitted force constants, the lowest optical mode at Γ is 147 cm⁻¹, moving the atoms mostly along a, with 75% of its kinetic energy on As and 13% on Si; and the lowest mode of the waves that double the cell, at the zone-boundary point q = (1, 0, 0) ≡ (0, 1, 0), is 107 cm⁻¹, with 72% of its kinetic energy on As and 20% on Si.", "A separate calculation of its harmonic spectrum, by frozen waves, found no imaginary mode at its own wavevectors."]}, "run_times": {"this_property": ["Drawing of randomly displaced supercells: 1 s on 4 vCPUs (Intel Xeon).", "r²SCAN single point, 74 runs: from 7 s (32 atoms, 16 k-points) to 15 s (40 atoms, 16 k-points) on 16 vCPUs (AMD EPYC), summing to 12 min.", "r²SCAN single point, 108 runs: from 8 s (24 atoms, 16 k-points) to 25 s (40 atoms, 9 k-points) on 4 vCPUs (AMD EPYC), summing to 27 min.", "r²SCAN DFPT permittivity and Born charges with their ground state (8 atoms, 147 k-points, 686-point k-mesh for the density and further k-points of its own for the field's response): 62 s on 16 vCPUs (AMD EPYC).", "phono3py and FourPhonon, phonon Boltzmann transport with three-phonon scattering and randomly sampled four-phonon processes, after a fit of force constants to given forces (8 atoms, 1,458 three-phonon q-points): 4.8 min on 16 vCPUs (Intel Xeon).", "Together these used 6.7 vCPU-hours."]}}